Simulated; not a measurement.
{"formula": "MnAlCrO4", "space_group": "Imma", "property": "dielectric response", "method": {"name": "r²SCAN+U (U = 1.7 eV on Mn and 1 eV on Cr) finite displacements for the vibrations and the Born charges, by forces and Berry phases, and HSE06 perturbation theory for the electronic permittivity, at 0 K, in its magnetic order", "program": "dft", "known_error": "In our tests of this method on magnetic insulators in which HSE06 gave a value, most of them with a U, the electronic permittivity was typically 5% from the measured one (12 crystals, whose mean errors reached 10%), and the static one typically 7% (15, many measured at room temperature, whose mean errors reached 21%)."}, "notes": ["Perturbation theory here doesn't take r²SCAN with spin, so the electronic permittivity is HSE06's, on the same structure.", "The indices and the reflectance, at normal incidence, hold well below the gap and above the vibrations, and the polarisability is by Clausius and Mossotti's relation. A single permittivity is a mean over directions, and the single index and the reflectance follow from the mean electronic permittivity. The principal indices are listed lowest first, and the birefringence is their spread.", "Tensors have x along a and y in the plane of a and b, and a Born tensor is that of the atom at its site's listed position, with a row for each direction of the field. An element's sites are numbered in the structure's order.", "The listed frequencies are harmonic, at Γ and transverse, with each degenerate set given once. Stability away from Γ wasn't calculated.", "The remaining notes are on the crystal's structure and ground state.", "A non-collinear magnetic order, of which none was calculated, may be lower.", "In our tests on oxides, the gap in r²SCAN with a U missed measured ones by 0.5 eV on average, and was about as often too wide as too narrow.", "r²SCAN+U can choose the wrong magnetic order, or give one to a crystal that really has none."], "caution": "The crystal's structure or ground state is in some doubt; see the notes after the results.", "structure": {"cell": {"a": 5.796, "b": 5.972, "c": 8.33}, "sites": [["Mn", "4e", 0, 0.25, 0.6295], ["Al", "4c", 0.25, 0.25, 0.25], ["Cr", "4a", 0, 0, 0], ["O", "8h", 0, 0.0374, 0.2394], ["O", "8i", 0.2263, 0.25, 0.0211]], "relaxed_in": "r²SCAN+U (U = 1.7 eV on Mn and 1 eV on Cr)", "starting_structure": "a guess, made by putting other elements into another crystal's structure, and relaxing or resizing it with learned potentials"}, "values": {"static_permittivity": 9.22, "electronic_permittivity": 3.85, "ionic_permittivity": 5.37, "refractive_index": 1.96, "principal_refractive_indices": [1.929, 1.957, 2.002], "birefringence": 0.073, "reflectance_below_the_gap": 0.106, "electronic_polarisability_Å3_per_formula_unit": 8.39, "static_permittivity_tensor": [[8.64, 0, 0], [0, 10.0, 0], [0, 0, 8.97]], "electronic_permittivity_tensor": [[3.72, 0, 0], [0, 4.01, 0], [0, 0, 3.83]], "born_charges_e": [{"site": "Mn", "mean": 2.22, "tensor": [[2.31, 0, 0], [0, 2.11, 0], [0, 0, 2.23]]}, {"site": "Al", "mean": 2.97, "tensor": [[3.09, 0, 0.69], [0, 2.83, 0], [0.85, 0, 2.99]]}, {"site": "Cr", "mean": 2.94, "tensor": [[2.3, 0, 0], [0, 3.69, 0.63], [0, 0.45, 2.81]]}, {"site": "O1", "mean": -2.0, "tensor": [[-1.67, 0, 0], [0, -2.02, 0.06], [0, 0.14, -2.3]]}, {"site": "O2", "mean": -2.06, "tensor": [[-2.18, 0, 0.12], [0, -2.29, 0], [0.05, 0, -1.72]]}], "infrared_active_frequencies_cm-1": [198, 205, 211, 214, 239, 342, 423, 427, 437, 441, 444, 483, 491, 492, 545, 576, 603, 617, 621, 701], "permittivity_that_each_adds": [0.2, 0.22, 0.22, 0.04, 0.0, 0.0, 1.04, 0.54, 0.03, 0.62, 0.01, 0.64, 0.39, 0.64, 0.02, 0.02, 0.32, 0.26, 0.15, 0.0], "other_optical_frequencies_cm-1": [195, 195, 199, 217, 339, 350, 364, 391, 430, 438, 456, 490, 510, 516, 532, 615, 620, 621, 727], "highest_polar_longitudinal_frequency_cm-1": 759}, "ground_state": {"method": "r²SCAN+U", "program": "dft", "energy_above_hull_meV_per_atom": 0, "magnetic_order": "ferrimagnetic", "kind_of_order_is_decided_in_this_method": false}, "notes_on_the_results": {"notes": ["Of the 5.37 that the ions add to the mean permittivity, 1.04 comes from the vibration at 423 cm⁻¹ (kinetic energy 51% O and 44% Cr), 0.64 from that at 483 cm⁻¹ (61% O and 30% Al) and 0.64 from that at 492 cm⁻¹ (63% O and 27% Cr). The lowest vibration that adds 0.1 or more is at 198 cm⁻¹ (42% Cr, 39% Mn and 16% O), and adds 0.20. The polar vibrations' mean frequency, weighted by what each adds and taken over inverse squares, is 380 cm⁻¹.", "The lowest optical vibration's kinetic energy is 90% Mn and 10% O, and the highest one's 100% O.", "The structure's symmetry forbids piezoelectricity.", "For comparison, the crystal was relaxed again and calculated wholly in PBEsol, with a U of 2.8 eV on Cr and 3.9 eV on Mn. Its volume there is 0.1% larger. Its gap on the k-mesh is then 2.48 eV. That gives a mean electronic permittivity of 4.36 and a static one of 9.66, with the lowest vibration at 192 cm⁻¹. That relaxation, and any run in PBEsol with phonons or Berry phases, count in this record's times, but not in its values.", "The remaining notes are on the crystal's structure and ground state.", "The magnetic order is undecided, since the lowest states are too close to rank with confidence.", "The gap depends on the order: in r²SCAN+U and on the same k-points, another state, with opposed spins and no net moment, has a gap that is 0.34 eV wider."]}, "run_times": {"this_property": ["r²SCAN+U finite-difference Γ-point phonons with their ground state (14 atoms, 4×4×4 k-mesh, spin-polarised): 71 s on 16 vCPUs (AMD EPYC).", "r²SCAN+U single point with Berry-phase polarisation, 16 runs (14 atoms, 4×4×4 k-mesh, spin-polarised): 12 to 29 s each on 4 vCPUs (AMD EPYC), summing to 5.6 min.", "HSE06 single point (14 atoms, 16 k-points, spin-polarised): 10 s on 16 vCPUs (AMD EPYC).", "HSE06 DFPT permittivity and Born charges with their ground state (14 atoms, 16 k-points, 32-point k-mesh for the field's response in a reduced basis, 384-point k-mesh for the sum of the electric susceptibility, 2×2×2 k-mesh for the exact exchange in that response, spin-polarised): 33 min on 16 vCPUs (AMD EPYC).", "PBEsol+U single point, 2 runs (14 atoms, spin-polarised): 9 s (4×4×4 k-mesh) and 20 s (300 k-points) on 4 vCPUs (AMD EPYC).", "PBEsol+U relaxation (14 atoms, 4×4×4 k-mesh, spin-polarised, 5 steps): 13 s on 4 vCPUs (AMD EPYC).", "PBEsol+U single point with band energies (14 atoms, 300 k-points, bands at 92 k-points, spin-polarised): 13 s on 16 vCPUs (AMD EPYC).", "PBEsol+U single point with band energies, 3 runs (14 atoms, 300 k-points, spin-polarised): from 18 s (bands at 7 k-points) to 21 s (bands at 28 k-points) on 4 vCPUs (AMD EPYC), summing to 59 s.", "PBEsol+U DFPT Γ-point phonons, permittivity and Born charges with their ground state (14 atoms, 5×5×5 k-mesh, further k-points of its own for the field's response, spin-polarised): 53 s on 16 vCPUs (AMD EPYC).", "Together these used 9.9 vCPU-hours."]}}